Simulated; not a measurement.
{"formula": "Y2FeGa", "space_group": "P4/mmm", "property": "electric field gradients and quadrupole couplings", "method": {"name": "r²SCAN", "program": "dft", "known_error": "In our tests on 74 crystals, none a known magnet or with a U, 83 quadrupole couplings lay typically 10% from the measured ones, but small ones can be far off, and in four salts with nearly degenerate d orbitals Fe's Mössbauer splittings were mostly 1.6 to 3 times too large."}, "notes": ["The gradients are for atoms at rest. Vzz is the tensor's principal value of largest size. A coupling is the size of eQVzz/h, for the isotope's tabulated quadrupole moment Q (Stone, IAEA, INDC(NDS)-0833, 2021).", "The gradients are those of the magnetic state, whose order, uneven filling of the orbitals or slight distortion can give a site a gradient or an asymmetry that the structure's symmetry forbids. Where it makes a site's atoms differ, the largest is given. An NQR line leaves out the hyperfine field of that order, which would split it.", "The remaining notes are on the crystal's structure and ground state.", "r²SCAN puts the magnetic metals Cr, Fe and Co too low in energy beside many of their compounds, so one that has been made can seem unstable, most of all where that element is among its competing phases.", "r²SCAN can give a metal moments that are too large, or that the real one lacks, and can choose the wrong order."], "caution": "Some of these results are doubtful; see the notes after them.", "structure": {"cell": {"a": 3.493, "c": 7.239}, "sites": [["Y", "2g", 0, 0, 0.2431], ["Fe", "1c", 0.5, 0.5, 0], ["Ga", "1d", 0.5, 0.5, 0.5]], "relaxed_in": "r²SCAN", "starting_structure": "a calculated one from the Alexandria database"}, "values": {"sites": {"Y": {"Vzz_1e21_V_per_m2": -0.64, "asymmetry": 0.0}, "Fe": {"Vzz_1e21_V_per_m2": -7.47, "asymmetry": 0.0}, "Ga": {"Vzz_1e21_V_per_m2": -4.64, "asymmetry": 0.0, "Vzz_axis": "along c", "isotope": "69Ga", "quadrupole_coupling_size_MHz": 19.2, "highest_NQR_line_MHz": 9.59}}}, "ground_state": {"method": "r²SCAN", "program": "dft", "energy_above_hull_meV_per_atom": 190, "magnetic_order": "antiferromagnetic", "kind_of_order_is_decided_in_this_method": false}, "notes_on_the_results": {"notes": ["By Löwdin's projections, Ga's p orbital along the axis of Vzz holds 0.96 electrons, and the two across it 0.76 each on average. These counts move charge from anions to cations, so they compare only between sites with like neighbours, and to about 0.03 electron. In our tests an imbalance of under 0.2 electron followed the gradient poorly.", "At Y and Fe, a coarser mesh of k-points may change the gradient by up to a quarter, or by 0.04 × 10²¹ V/m² where it is small.", "The remaining notes are on the crystal's structure and ground state.", "The magnetic order is undecided, since the lowest states are too close to rank with confidence."]}, "run_times": {"this_property": ["r²SCAN single point with electric field gradients, 2 runs (8 atoms, spin-polarised): 35 s (972 k-points) and 71 s (2,312 k-points) on 16 vCPUs (Intel Xeon).", "r²SCAN single point (8 atoms, 1,176 k-points, spin-polarised): 2.5 min on 16 vCPUs (Intel Xeon).", "Together these used 67 vCPU-minutes."]}}